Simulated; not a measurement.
{"formula": "VPd12Al3", "space_group": "P4/mmm", "property": "altermagnetism and spin splitting", "method": {"name": "r²SCAN", "program": "dft", "known_error": "Its classing of a given order agreed with a second analysis for all 137 antiferromagnets in our tests, so it is as sure as the calculated order and structure."}, "notes": ["In the calculated order, spins are opposed in all of the V–V pairs at 3.87 Å and in none at 5.47 Å. The real crystal's pattern can be another.", "The remaining notes are on the crystal's structure and ground state.", "r²SCAN can give a metal moments that are too large, or that the real one lacks, and can choose the wrong order."], "values": {"is_altermagnet": false, "largest_spin_moment_within_a_sphere_μB": 1.46}, "structure": {"cell": {"a": 3.869, "c": 15.497}, "sites": [["V", "1a", 0, 0, 0], ["Pd", "1c", 0.5, 0.5, 0], ["Pd", "1d", 0.5, 0.5, 0.5], ["Pd", "2h", 0.5, 0.5, 0.2486], ["Pd", "4i", 0, 0.5, 0.1236], ["Pd", "4i", 0, 0.5, 0.3746], ["Al", "1b", 0, 0, 0.5], ["Al", "2g", 0, 0, 0.254]], "relaxed_in": "r²SCAN", "starting_structure": "a calculated one from the Alexandria database"}, "ground_state": {"method": "r²SCAN", "program": "dft", "energy_above_hull_meV_per_atom": 25, "magnetic_order": "antiferromagnetic"}, "notes_on_the_results": {"notes": ["It isn't an altermagnet, since a translation takes one spin's atoms to the other's, which makes the two spins' bands the same at every k-point. None of the orders that were searched is one."]}}